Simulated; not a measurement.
{"property": "binding of a point defect to a dislocation", "host": "ZnTe", "host_structure": "zinc-blende", "dislocation": "30° Shockley partial", "burgers_vector": "1/6⟨112⟩, 2.50 Å long", "line": "⟨110⟩", "glide_plane": "{111}", "core": "Te core", "form": "a bonding that the learned potential proposed", "defect": "Sn in place of Zn", "series": ["Substitutes for Zn, and its vacancy, at the 30° Shockley partial (Te core) in ZnTe, by defect", "Sn in place of Zn at the dislocations of ZnTe, by dislocation"], "definition": "The defect's energy in the perfect crystal less that at its best place found at the core, each over the same cell without it, so that a positive value means attraction. The defect is defined by the atoms added and removed, and may take any shape. The main value has the Fermi level at the middle of each method's own gap, and on each side the charge that HSE06 makes stable there, among those found. The cores' own bands keep their filling.", "cell": "A periodic cell of 576 atoms, 17.3 Å long along the line, has two straight dislocations of opposite sign, joined by a ribbon of intrinsic stacking fault. Each lies 21 Å from the nearest other, and the cell was strained to cancel its mean stress, except along the line. The two cores are chemically unlike, and can carry opposite charges, which shifts each one's electrostatic potential. One dislocation takes the defect.", "method": "Plane-wave PAW DFT in our DFT code, at 0 K, with no vibrations or spin–orbit coupling. Every run has a cutoff of 330 eV (the middle of its fade, and below the program's default for many elements), with our DFT code's larger frozen core for Te, and Gaussian smearing of 0.01 eV. r²SCAN relaxed the structures, at its own lattice. The values in HSE06 and a dielectric-dependent r²SCAN hybrid (12.7% exact exchange, which is 1/ε∞ in r²SCAN) are single points on those. Each supercell's energy follows our DFT code's search for lower electronic states, magnetic ones included. The reference is a perfect supercell of 576 atoms with the same length along the line. Forces are under 0.02 eV/Å, at the k-point (¼, ¼, ¼). Charged cells have Kumagai and Oba's correction, with r²SCAN's static permittivity (a mean of 10.5), and the two cells are aligned by the potential at the atoms farthest from the cores. A charge counts only where our own test finds its carriers bound to the defect, and not spread through the cell or along a core. A carrier that only a hybrid's own relaxation would trap is missed.", "search": "At the core the learned potential PET-MAD made 62 relaxations, from unlike sites and from random leaps. At each charge of the main search another learned potential relaxed 42 starts. DFT relaxed 32 structures: the lowest of those and some sites picked for their strain or bonding, and at other charges its own lowest and some with a bond opened. The perfect crystal was searched likewise, with 11 in DFT.", "known_errors": "This kind of calculation missed its small check against measurements. In Si, r²SCAN binds neutral O 44% and neutral B 90% more strongly than measured, and neutral Au 53% more weakly, though measurements average over sites. A weaker check of sites, mostly against images of nitride alloys, passed with 9 of 10: in eight cases in GaN, AlN and diamond (four from one experiment) r²SCAN puts the solute on the observed side of the core, as its size alone would, and in GaN it picks the dislocation that gathers more Al, but not the one that gathers more Mg. Binding energies in other hosts, and the charge levels, are unchecked. In 15 repeats, a cell with 1.8 times the atoms changed r²SCAN's binding by 0.025 eV (3%) on average, and by up to 0.08 eV (20%) for a charged dopant in GaAs. In 5, a longer line changed it by 0.016 eV (1%) on average. In 29 random cases, two searches from different seeds, one twice as wide and neither with exchanges of atoms, gave main values within 0.05 eV in 25. For a vacancy and an interstitial in SiC they differed by 0.6 and 0.7 eV (19 and 66%). In 6 cases the energy at some charge differed by over 0.1 eV, so the other charges and the levels are less sure. On 67 bindings in 14 semiconductors, r²SCAN in VASP differed by 0.024 eV (2%) on average, and at most by 0.18 eV (43%), for Cu in InP. That leaves out five in which VASP ended in another spin state, and those in which it gave no value. In 58 tests of r²SCAN, PBEsol and RPBE on small cells, these settings gave forces within 0.5% of those at 600 eV with the default cores.", "doubts": ["A charged defect's binding here includes the electrostatic potential of a charged line, which depends on the distance to the other core, and in a real crystal on its screening."], "charge": {"at_the_core": 1, "in_the_perfect_crystal": 0}, "binding_energy_eV": {"r²SCAN": 0.79, "HSE06": 0.89, "dielectric-dependent r²SCAN hybrid": 0.84}, "agreement": "All find attraction. They span 0.10 eV, or 12% of their mean size.", "by_charge": {"+3": {"r²SCAN at the core": "4 Te at 2.76–2.91 Å, 1.0 μB, but not stable while the clean core is neutral, so the core itself may hold these carriers", "r²SCAN in the perfect crystal": "not calculated"}, "+2": {"r²SCAN at the core": "4 Te at 2.80–3.02 Å, 0.0 μB", "r²SCAN in the perfect crystal": "4 Te at 2.79–2.80 Å, 0.0 μB", "binding_eV": {"r²SCAN": 1.3, "HSE06": 1.37}}, "+1": {"r²SCAN at the core": "5 Te at 2.89–3.32 Å, 1.0 μB", "r²SCAN in the perfect crystal": "4 Te at 2.91 Å, 1.0 μB", "binding_eV": {"r²SCAN": 0.9, "HSE06": 0.97}}, "0": {"r²SCAN at the core": "4 Te + 1 Zn at 2.87–3.50 Å, 0.0 μB", "r²SCAN in the perfect crystal": "4 Te at 3.00–3.02 Å, 0.0 μB", "binding_eV": {"r²SCAN": 0.76, "HSE06": 0.77}}, "−2": {"r²SCAN at the core": "changes the other dislocation's bonds, probably by passing carriers to it", "r²SCAN in the perfect crystal": "leaves electrons in a band"}}, "charge_levels": {"about": "Transitions between the charges that count, in eV above the perfect crystal's valence edge, so with no shallow, hydrogen-like ones. HSE06 has only the charges that r²SCAN makes stable, or nearly so, in or near its gap, at the core or in the crystal. The core's are given only within the window in which the clean core stays neutral, as judged by the clean array's bands and by opening or forming a bond to trap two carriers, with like trials of one. Here it's narrowed by a deeper trap, which separate runs found by relaxing a guest's charged form without the guest.", "r²SCAN": {"crystal's_gap": 1.8, "in_the_perfect_crystal": {"+2/+1": 0.4, "+1/0": 0.8}, "window": [0.48, 1.64], "at_the_core": {"+2/+1": 0.81, "+1/0": 0.94}, "binding_eV_with_the_Fermi_level_at_the_window's_ends": [1.22, 0.76]}, "HSE06": {"crystal's_gap": 2.24, "in_the_perfect_crystal": {"+2/+1": 0.72, "+1/0": 1.05}, "window": [0.8, 2.08], "at_the_core": {"+2/+1": 1.12, "+1/0": 1.25}, "binding_eV_with_the_Fermi_level_at_the_window's_ends": [1.29, 0.77]}}, "by_place": {"about": "r²SCAN's binding at each unlike place that it relaxed, with the charge 0 there and in the perfect crystal.", "columns": ["x from the core's middle (Å)", "y", "the clean site's volume (% over the crystal's)", "nearest atoms", "binding (eV)"], "rows": [[0.8, 0.7, -2.0, "4 Te + 1 Zn at 2.87–3.50 Å", 0.76], [2.0, 3.9, 4.3, "4 Te at 2.97–3.07 Å", 0.72], [-0.5, 0.1, -2.2, "5 Te at 2.97–3.28 Å", 0.58], [-0.1, 0.1, -2.0, "5 Te at 2.95–3.25 Å", 0.58], [0.6, 0.8, -2.2, "4 Te at 2.91–3.04 Å", 0.53], [-0.4, 0.1, -2.2, "5 Te at 2.99–3.26 Å", 0.52], [-0.3, 0.1, -2.0, "5 Te at 3.01–3.25 Å", 0.49], [11.6, -10.1, 0.0, "4 Te at 3.01–3.02 Å", 0.01, "between the dislocations"]]}, "structures_in_r²SCAN": {"about": "Of the main states. Atoms are given in Å from the guest, with z along the line, and at the core y normal to {111}. The crystal's nearest neighbours are 2.65 Å apart. A Löwdin charge depends on its basis, and suits only a comparison of the two places.", "clean_core": {"period_ang": 8.65, "in_8.65_ang_of_line": {"rings_of_3_4_5_or_7_atoms": {"4": 1}, "atoms_without_their_four_usual_neighbours": {"Te bonded to 3 Zn": 2}}, "shortest_and_longest_bonds_ang": {"Zn–Te": [2.56, 2.75]}, "least_and_greatest_bond_angle_deg": [84, 134]}, "at_the_core": {"ang_from_the_core's_middle": 0.4, "side": "level with its middle", "clean_site's_Voronoi_volume_percent_over_the_crystal's": -2.2, "clean_site's_neighbours": {"Te": 4}, "electron's_potential_energy_at_the_clean_site_over_the_far_atoms'_eV": 0.57, "nearest_atoms": "5 Te at 2.89–3.32 Å", "ang_off_its_site": 0.63, "host_atoms_that_moved_over_0.3_bonds": 1, "Lowdin_charge_e": 0.25, "moment_added_to_the_cell_muB": 1.0, "guest's_Hirshfeld_moment_muB": 0.14, "charge_correction_eV": 0.06, "atoms": ["Sn 0.00 0.00 0.00", "Te 2.03 -0.84 -1.87", "Te -1.88 -0.77 2.07", "Te 0.10 2.96 0.03", "Te -1.63 -0.63 -2.63", "Te 1.78 -0.69 2.72", "Zn -1.80 -3.30 1.44", "Zn 2.01 -3.32 -1.11", "Te -0.50 -4.16 -0.75", "Zn -1.20 3.67 2.24", "Zn -1.23 3.75 -2.21", "Zn -4.19 0.28 1.68", "Zn 4.34 0.22 -1.47", "Zn 2.70 3.73 0.28", "Zn -1.72 -3.26 -2.89", "Zn -0.20 0.21 -4.69"]}, "in_the_perfect_crystal": {"nearest_atoms": "4 Te at 3.00–3.02 Å", "ang_off_its_site": 0.07, "host_atoms_that_moved_over_0.3_bonds": 0, "Lowdin_charge_e": 0.15, "moment_added_to_the_cell_muB": 0.0, "relaxation_volume_from_the_cell's_pressure_ang3": 28.8, "atoms": ["Sn 0.00 0.00 0.00", "Te 1.47 -1.04 -2.41", "Te 1.47 -1.04 2.41", "Te -2.82 -1.07 0.00", "Te 0.07 3.02 0.00", "Zn -1.23 3.58 2.21", "Zn 0.05 -0.04 4.39", "Zn -3.79 -0.04 2.21", "Zn -3.79 -0.04 -2.22", "Zn -1.23 3.58 -2.22", "Zn 0.05 -0.04 -4.39", "Zn 2.63 3.59 0.00", "Zn -2.51 -3.68 0.00", "Zn 3.89 -0.04 2.20", "Zn 3.89 -0.04 -2.20", "Zn 1.33 -3.66 2.20", "Zn 1.33 -3.66 -2.20"]}}, "run_times": ["r²SCAN relaxation of the host alone in the dipole's cell, with a search for lower electronic states, in our DFT code (576 atoms): 57 s on one H100.", "a search of a defect's sites and shapes, with the learned potential PET-MAD, 2 runs (576 atoms): 267 to 320 s each on 16 vCPUs (AMD EPYC 9755).", "r²SCAN relaxation of the defect in the dipole's cell, with a search for lower electronic states, in our DFT code, 32 runs (576 atoms): 56 to 328 s each on one H100.", "relaxations with a learned potential, and not DFT, 9 runs (576 atoms): 4 to 15 s each on one shared H100.", "r²SCAN relaxation of the host after the guest has left, in the dipole's cell, with a search for lower electronic states, in our DFT code, 5 runs (576 atoms): 60 to 69 s each on one H100.", "HSE06 single point of the defect in the dipole's cell, with a search for lower electronic states, in our DFT code, 4 runs (576 atoms): 135 to 153 s each on one H100.", "HSE06 single point of the host alone in the dipole's cell, with a search for lower electronic states, in our DFT code (576 atoms): 124 s on one H100.", "r²SCAN relaxation of carriers that the clean core traps, in the dipole's cell, with a search for lower electronic states, in our DFT code, 7 runs (576 atoms): 152 to 400 s each on one H100.", "HSE06 single point of carriers that the clean core traps, in the dipole's cell, with a search for lower electronic states, in our DFT code, 2 runs (576 atoms): 153 to 161 s each on one H100.", "dielectric-dependent r²SCAN hybrid single point of the defect in the dipole's cell, with a search for lower electronic states, in our DFT code (576 atoms): 199 s on one H100.", "dielectric-dependent r²SCAN hybrid single point of the host alone in the dipole's cell, with a search for lower electronic states, in our DFT code (576 atoms): 190 s on one H100.", "r²SCAN relaxation of the host alone in the perfect supercell, with a search for lower electronic states, in our DFT code (576 atoms): 49 s on one H100.", "r²SCAN relaxation of the defect in the perfect supercell, with a search for lower electronic states, in our DFT code, 11 runs (576 atoms): 56 to 194 s each on one H100.", "HSE06 single point of the defect in the perfect supercell, with a search for lower electronic states, in our DFT code, 3 runs (576 atoms): 128 to 132 s each on one H100.", "HSE06 single point of the host alone in the perfect supercell, with a search for lower electronic states, in our DFT code (576 atoms): 127 s on one H100.", "dielectric-dependent r²SCAN hybrid single point of the defect in the perfect supercell, with a search for lower electronic states, in our DFT code (576 atoms): 183 s on one H100.", "dielectric-dependent r²SCAN hybrid single point of the host alone in the perfect supercell, with a search for lower electronic states, in our DFT code (576 atoms): 191 s on one H100."]}